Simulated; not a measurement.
{"formula": "CsTlInH", "space_group": "Imm2", "property": "band gap", "method": {"name": "HSE06, without phonons or spin–orbit coupling, but for the values that name the coupling", "program": "dft", "known_error": "In our tests HSE06 closed several narrow gaps, of up to 0.3 eV, and an optical one of 0.75 eV. A zero can also be false where the real crystal has a lower symmetry."}, "values": {"band_gap_eV": 0.0, "band_gap_with_spin_orbit_eV": 0.0}, "structure": {"cell": {"a": 3.806, "b": 3.937, "c": 15.058}, "sites": [["Cs", "2a", 0, 0, 0], ["Tl", "2a", 0, 0, 0.3058], ["In", "2a", 0, 0, 0.7012], ["H", "2a", 0, 0, 0.5758]], "relaxed_in": "r²SCAN+rVV10", "starting_structure": "a calculated one from the Alexandria database"}, "ground_state": {"method": "r²SCAN+rVV10", "program": "dft", "energy_above_hull_meV_per_atom": 65, "band_gap_eV": 0.0, "band_gap_with_spin_orbit_eV": 0.0, "magnetic_order": "none"}, "notes_on_the_results": {"notes": ["When HSE06 is made self-consistent with spin–orbit coupling, there is still no gap."]}, "run_times": {"this_property": ["HSE06 single point with band energies (4 atoms, 147 k-points, bands at 6 k-points): 15 s on 16 vCPUs (Intel Xeon).", "r²SCAN+SOC single point with band energies (4 atoms, 243 k-points, with a search for the band edges over many further k-points): 8 s on 16 vCPUs (AMD EPYC).", "HSE06+SOC single point with band energies (4 atoms, 147 k-points, bands at 4 k-points): 81 s on 16 vCPUs (Intel Xeon).", "r²SCAN single point, 2 runs (4 atoms): 6 s (72 k-points) and 36 s (1,944 k-points) on 4 vCPUs (Intel Xeon).", "r²SCAN single point with band energies (4 atoms, 392 k-points, bands at 296 k-points): 37 s on 4 vCPUs (Intel Xeon).", "Together these used 33 vCPU-minutes."]}}